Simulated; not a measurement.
{"formula": "Ba2ZnN2", "space_group": "I4/mmm", "property": "point defect", "of": {"defect": "O on N's site"}, "method": {"name": "HSE06 supercell at one k-point, with the atoms held where r²SCAN left them after a search in PBEsol, and corrected for its size", "program": "VASP 6.6.1, with our DFT code for the band gap and the permittivities, and pydefect 0.10.1 for the correction"}, "notes": ["Charges from +1 to −1 were calculated, in a supercell of 60 atoms whose images lie 11.8 Å apart. There, at one mean-value k-point, away from Γ, VASP relaxed nine defect structures with PBEsol, and then, with r²SCAN, the best at each charge that the defect held. A relaxation stops, often at its first step in the second functional, once it is predicted to gain under 4 meV more in the first or 8 meV in the second, and that gain is counted. One that runs out of steps may have up to 50 meV left. The size correction (after Kumagai and Oba) uses a static permittivity of 23 to 32 by axis.", "Only the nearest neighbours are listed, so longer bonds may be left out.", "A shallow level's depth isn't the hybrid's own, since the model takes its mass and permittivity from the study in r²SCAN."], "caution": "Some of these results are doubtful; see the notes after them.", "structure": {"cell": {"a": 4.175, "c": 12.904}, "sites": [["Ba", "4e", 0, 0, 0.3444], ["Zn", "2a", 0, 0, 0], ["N", "4e", 0, 0, 0.1409]], "relaxed_in": "r²SCAN", "starting_structure": "a measured one from the Crystallography Open Database"}, "values": {"host_band_gap_eV": 1.28, "stable_charges": [1, 0], "further_charges_may_be_stable": true, "transition_levels": [{"charges": "+1/0", "above_valence_band_eV": 1.26, "below_conduction_band_eV": 0.01, "kind": "shallow donor"}]}, "ground_state": {"method": "r²SCAN", "program": "our DFT code", "energy_above_hull_meV_per_atom": 0, "magnetic_order": "none"}, "notes_on_the_results": {"notes": ["VASP then ran HSE06 on two of the defect's structures and on the perfect cell, with the atoms held. Those are the states that were stable in r²SCAN or might become so, and the hybrid hasn't tested any other charge. The valence-band top is the perfect cell's highest level, moved by r²SCAN's step from its k-point to the true top, and the gap of 1.3 eV is HSE06's by our DFT code.", "As the Fermi level rises through the gap, the defect's charge goes from +1 to 0. (+1/0) is shallow: no deeper state of its electron was found, and a hydrogen-like model with a calculated band mass of 0.68 free-electron masses binds it by roughly 0.012 eV. No negative state was found to be stable in the gap.", "Counting from the valence-band top, the study from r²SCAN's energies, in the same gap, has (+1/0) shallow, about 0.012 eV from the conduction-band bottom by a hydrogen-like model.", "At a charge of +1, it has 1 Zn at 1.81 Å and 1 Ba at 2.60 Å, where N had 1 Zn at 1.82 Å and 1 Ba at 2.63 Å.", "In HSE06 some of the charge is in a band at a charge of 0, so that state is left out.", "At a charge of −1 the extra electrons spread widely from each of the search's usual starting structures that settled in PBEsol, whose conduction band lies too low. So three distorted starting structures were relaxed again at a k-point where that band lies 0.45 eV higher. None gave a settled structure with those electrons localised in the gap. A DX centre isn't ruled out.", "These further numbers aren't settled. A state at a charge of 0 isn't counted, since some of the charge is in a band. If it is counted, then by HSE06's own states, at +1 and 0, (+1/0) lies 0.11 eV inside the conduction band. The energy of so spread an electron depends on the cell. At its one k-point, the perfect crystal's lowest empty level lies 0.29 eV above the conduction-band bottom, and the electron gains up to 0.10 eV by exchange with itself.", "The remaining notes are on the crystal's structure and ground state.", "At its size, the gap in r²SCAN is typically 20 to 40% too narrow, by our tests, and can be under half the real one."], "on_the_method": {"known_error": "Twenty donors' levels were 0.13 eV from measured ones on average, but the eight deeper than 0.1 eV were 0.3 off and the worst 1.2."}}, "run_times": {"this_property": ["Our DFT code, r²SCAN single point (5 atoms, 100 k-points): 3 s on 4 vCPUs (Intel Xeon 6975P-C).", "Our DFT code, HSE06 single point with band energies (5 atoms, 147 k-points, bands at 1 k-point): 31 s on 16 vCPUs (AMD EPYC).", "Our DFT code, r²SCAN single point with band energies (5 atoms, 147 k-points, bands at 4 k-points): 6 s on 4 vCPUs (AMD EPYC).", "Our DFT code, r²SCAN DFPT Γ-point phonons, permittivity and Born charges with their ground state (5 atoms, 400 k-points, further k-points of its own for the field's response): 21 s on 16 vCPUs (AMD EPYC).", "pydefect, finite-size charge corrections, 9 runs: 2 to 4 s each on 4 vCPUs (AMD EPYC), summing to 27 s.", "Its runs, timed or not, include those on the perfect crystal, and the semilocal search for the defect's structures."]}}